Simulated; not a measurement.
{"formula": "Sr12Zn2Co6O25", "space_group": "C2/m", "property": "Bader charges", "method": {"name": "r²SCAN+U (U = 2.3 eV on Co), with Bader's analysis of the density", "program": "our DFT code", "known_error": "In our tests on over 100 crystals, our DFT code's and VASP's mean charges of an element differed by 0.01 e in the median, and by about 0.3 e at most, in perchlorates, where our DFT code's match a calculation with all the electrons."}, "notes": ["Sites are numbered by element in the order of the structure's list, and are given only where an element's atoms differ by 0.05 e or more.", "A Bader charge is not an oxidation state: in a salt it's usually smaller, and in an alloy it also counts how the atoms share the space.", "Our own script averages the atoms' charges, and gives any maximum of the density on a bond between two like atoms of a non-metal or metalloid to those atoms.", "The remaining notes are on the crystal's structure and ground state.", "In our tests on oxides, the gap in r²SCAN with a U missed measured ones by 0.5 eV on average, and was about as often too wide as too narrow.", "r²SCAN+U can choose the wrong magnetic order, or give one to a crystal that really has none."], "structure": {"cell": {"a": 10.941, "b": 10.942, "c": 10.344, "beta": 105.55}, "sites": [["Sr", "4g", 0, 0.241, 0], ["Sr", "4i", 0.1624, 0, 0.6387], ["Sr", "4i", 0.2408, 0, -0.001], ["Sr", "4i", 0.3436, 0, 0.3609], ["Sr", "8j", 0.0904, 0.2528, 0.3589], ["Zn", "4i", 0.4481, 0, 0.7989], ["Co", "4i", 0.0502, 0, 0.1945], ["Co", "8j", 0.1976, 0.2506, 0.7957], ["O", "2a", 0, 0, 0], ["O", "4i", 0.0949, 0, 0.3798], ["O", "4i", 0.4005, 0, 0.6044], ["O", "8j", 0.0844, 0.1301, 0.8165], ["O", "8j", 0.0904, 0.368, 0.8363], ["O", "8j", 0.1531, 0.2459, 0.6062], ["O", "8j", 0.1729, 0.3688, 0.1652], ["O", "8j", 0.1768, 0.1309, 0.1842]], "relaxed_in": "r²SCAN+U (U = 2.3 eV on Co)", "starting_structure": "a calculated one from the Materials Project"}, "values": {"mean_charges_e": {"Sr": 1.6, "Zn": 1.3, "Co": 1.65, "O": -1.27}, "charges_of_unlike_sites_e": {"Co1": 1.72, "Co2": 1.62, "O1": -1.21, "O2": -1.27, "O3": -1.44, "O4": -1.23, "O5": -1.25, "O6": -1.29, "O7": -1.26, "O8": -1.23}, "mean_basin_volumes_Å3": {"Sr": 16.0, "Zn": 10.0, "Co": 8.0, "O": 13.5}}, "ground_state": {"method": "r²SCAN+U", "program": "our DFT code", "energy_above_hull_meV_per_atom": 27, "magnetic_order": "antiferromagnetic"}, "run_times": {"this_property": ["Our DFT code, r²SCAN+U single point with Bader charges (45 atoms, 75 k-points, spin-polarised): 4.1 min on 16 vCPUs (Intel Xeon)."]}}